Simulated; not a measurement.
{"material": "amorphous C₃₆Si₂₉H₂₆N₉ at 1.934 g/cm³", "nominal_atomic_percent": {"C": 36.0, "H": 26.0, "N": 9.0, "Si": 29.0}, "how_its_cells_were_made": "Learned potentials (NEPs) cooled 6 melts of about 122 atoms (starting temperature 3500 to 4000 K) at 8.1 to 130 K/ps, at the stated density. Of several coolings of each, the amorphous one of lowest energy was annealed by the learned potential PET-MAD. The amorphous ones were 6 from the NEP fitted to PBEsol. VASP, in r²SCAN+rVV10 without spin, then relaxed each glass's atoms at 0 K. Springs hindered gas molecules from forming while it was hot. The density is an input. So fast a quench leaves far more dangling bonds than a real film has, and the composition may really crystallise or unmix.", "cell": "Number 6 of 6. One cell's values scatter about the glass's.", "atoms_in_the_cell": {"C": 43, "H": 31, "N": 11, "Si": 35}, "structure": {"method": "A learned potential's quench, last relaxed in r²SCAN+rVV10 by our DFT code.", "cubic_cell_side_angstrom": 11.31, "positions_angstrom": {"C": [[1.85, 4.04, 0.38], [11.09, 3.45, 2.94], [4.87, 4.2, 7.71], [4.91, 7.46, 3.95], [8.68, 9.69, 2.37], [4.07, 1.66, 8.74], [3.61, 9.72, 2.53], [7.58, 2.18, 10.48], [1.88, 11.21, 10.2], [7.9, 11.17, 8.66], [6.79, 5.43, 5.46], [9.45, 7.0, 6.83], [2.05, 1.17, 11.12], [10.53, 4.48, 7.89], [9.97, 10.15, 4.87], [4.51, 10.27, 9.93], [3.29, 0.43, 8.33], [5.76, 4.37, 8.99], [3.52, 1.68, 0.03], [3.99, 1.78, 5.64], [0.96, 0.95, 4.5], [10.97, 7.18, 2.82], [3.13, 10.65, 9.41], [8.48, 2.61, 9.37], [6.02, 11.29, 3.43], [6.32, 10.01, 4.02], [3.64, 4.88, 4.93], [9.55, 4.72, 10.99], [0.16, 6.4, 1.52], [6.07, 0.2, 2.06], [8.15, 3.66, 2.0], [9.88, 1.66, 6.61], [6.89, 2.23, 6.74], [8.09, 7.55, 4.09], [4.61, 1.57, 10.17], [5.35, 3.83, 0.75], [5.85, 5.43, 2.5], [5.99, 5.27, 0.95], [5.27, 0.18, 10.51], [8.66, 6.91, 1.0], [0.86, 4.42, 3.61], [10.2, 3.29, 11.02], [5.89, 2.92, 4.05]], "H": [[3.03, 6.0, 2.33], [1.37, 0.01, 4.09], [5.56, 6.06, 0.32], [1.72, 0.87, 0.8], [4.7, 6.78, 6.77], [10.64, 7.26, 10.26], [1.3, 10.45, 10.72], [4.46, 9.46, 10.66], [2.75, 9.28, 3.07], [7.22, 10.59, 8.03], [8.85, 6.92, 7.74], [0.64, 11.06, 1.86], [3.65, 11.29, 7.41], [2.06, 4.96, 11.13], [0.55, 6.93, 8.14], [5.48, 5.31, 9.49], [5.02, 9.86, 9.05], [2.73, 9.76, 8.91], [3.37, 2.52, 8.78], [9.05, 1.1, 1.14], [4.56, 7.91, 4.89], [0.33, 8.02, 2.99], [9.58, 8.08, 6.64], [1.08, 6.88, 1.15], [7.92, 7.52, 0.48], [6.8, 4.51, 8.68], [10.49, 9.19, 4.98], [3.81, 4.33, 7.99], [2.5, 2.23, 2.9], [5.72, 8.34, 0.58], [8.82, 10.58, 8.75]], "N": [[9.46, 1.21, 3.66], [11.11, 0.24, 2.12], [3.35, 10.66, 1.7], [1.41, 3.12, 6.31], [6.17, 8.77, 1.38], [3.35, 2.79, 2.76], [0.71, 2.24, 8.87], [7.16, 1.11, 5.68], [9.52, 5.21, 4.44], [1.06, 0.28, 6.91], [0.68, 5.89, 5.74]], "Si": [[5.32, 8.95, 2.91], [4.12, 5.91, 3.35], [9.14, 7.82, 2.55], [11.29, 2.94, 7.39], [1.46, 0.7, 8.53], [9.3, 3.83, 3.44], [8.01, 9.42, 4.22], [8.37, 1.52, 7.83], [10.22, 6.43, 0.11], [8.73, 1.79, 5.1], [11.14, 5.86, 4.21], [11.17, 1.62, 3.2], [7.23, 10.21, 1.24], [7.06, 3.6, 5.33], [1.73, 4.53, 5.28], [4.98, 2.39, 7.23], [5.01, 5.42, 6.27], [8.49, 6.29, 5.4], [11.04, 6.08, 7.23], [7.14, 0.22, 10.39], [4.59, 0.38, 0.96], [6.52, 6.54, 3.86], [0.79, 4.63, 1.81], [10.97, 0.26, 5.83], [8.76, 2.45, 0.64], [3.52, 3.24, 1.04], [9.49, 4.1, 9.26], [5.83, 3.02, 10.42], [4.09, 3.17, 4.3], [5.68, 1.21, 4.7], [2.04, 1.49, 5.88], [9.85, 10.85, 3.1], [6.32, 3.61, 2.43], [8.0, 5.16, 0.85], [0.82, 2.71, 10.6]]}}, "density": {"method": "It's an input.", "g_per_cm3": 1.93}, "pressure": {"method": "The static pressure at that density, in r²SCAN+rVV10 by our DFT code.", "known_error": "It was within 1.5 GPa of VASP's in 19 films. It depends on the quench, and isn't a prediction of a deposited film's stress.", "gpa": -3.2}, "thermal_conductivity": {"method": "Calculated by the harmonic theory of Allen and Feldman, in r²SCAN+rVV10 without spin, by our plane-wave PAW DFT code. That relaxed the cell's atoms again at its volume, to 0.003 eV/Å, and found its force constants by perturbation theory, at 500 eV and the k-point (¼, ¼, ¼). They were interpolated to 4×4×4 wavevectors, with the long-ranged forces of the Born charges. A mode's diffusivity sums its couplings to the others by the heat flux, and we gave that sum's delta function a Gaussian's standard deviation of 1.9 meV, which is four spacings of the lower half of the modes. The modes have Bose–Einstein statistics, and the structure is frozen at every temperature. Anharmonicity, the long free paths of sound waves, any electrons' heat and a film's interfaces are left out.", "known_error": "It failed its check, and can read far too low. For 17 films of silicon nitride, silicon and carbon at room temperature, it gave a median 0.7 of the measured value, and 0.4 to 1.0 for eight in ten. It told them apart no better than one constant does. Hydrogenated silicon came out at a third of the measured value, and a bulk diamond-like carbon at under a tenth. Three carbon films read 0.8 to 1.5 at room temperature, and 0.4 to 0.9 at 100 K.", "cautions": ["Some of these results are doubtful; see the notes after them."], "at_300_k_w_per_m_k": 0.632, "along_x_y_and_z_at_300_k_w_per_m_k": [0.711, 0.469, 0.718], "by_temperature_w_per_m_k": {"100 K": 0.275, "150 K": 0.408, "200 K": 0.507, "250 K": 0.579, "300 K": 0.632, "400 K": 0.701, "500 K": 0.742, "600 K": 0.767}, "notes_on_the_results": {"cautions": ["In this cell, halving or doubling the Gaussian changes the value at 100 K by 12%."]}}, "dielectric_response": {"method": "Perturbation theory in r²SCAN+rVV10 by our DFT code, on a shifted 2×2×2 mesh, with the ions' part from the harmonic modes at Γ. One soft mode can dominate that part in a cell.", "known_error": "These weren't checked against measurements, and defect levels in a quenched cell's gap can inflate them. In 16 cells the electronic constant was a median 7% above that of a method in VASP, and the static one 11%.", "electronic_dielectric_constant": 4.7, "static_dielectric_constant": 6.78, "mean_born_charges_e": {"C": -1.3, "H": -0.07, "N": -2.18, "Si": 2.34}}, "run_times": ["r²SCAN+rVV10 relaxation, perturbation theory with a field and Allen–Feldman sums in our DFT code (120 atoms): 841 s on 16 vCPUs (AMD EPYC)."]}